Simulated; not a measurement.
{"formula": "NiNb2O6", "space_group": "Pbcn", "property": "each d shell's own U and V, and the gap and moments with them", "method": {"name": "linear response for U and V, starting from the crystal as relaxed in r²SCAN+U (U = 2.4 eV on Ni)", "program": "dft", "settings": {"element": "Ni"}, "run_in": "PBEsol+U+V", "as_run": ["The DFT code calculated U and V by linear response in PBEsol, in the ground state's magnetic order and with no atom moved, and repeated that until they were self-consistent."], "by_quantity": ["band gap, spin moment of Ni: PBEsol with its own U and V"], "in_general": "U, the repulsion within a d shell, and V, that with the ligands' p shells, come from their occupations' response to shifted levels, self-consistently in PBEsol, on the ground state's structure and magnetic order. A U belongs to its functional and orbitals, here the 2+ ions'. Gaps missed measured ones by 0.7 eV on average. A 3d oxide's valence top can be falsely O p, as in LiCoO₂. The DFT code calculates the states, their responses and each U and V. Our own scripts take means, gaps and orbitals' shares from its outputs, and the middle of any V that it gives only as a range.", "caveats": ["U and V are calculated, but the orbitals on which they act were chosen here partly for giving gaps nearer to some measured ones, perhaps including this crystal's."]}, "notes": ["The DFT code calculated U and V by linear response in PBEsol, in the ground state's magnetic order and with no atom moved, and repeated that until they were self-consistent."], "values": {"mean_U_by_linear_response_in_eV": 8.5, "mean_V_to_the_ligands_by_linear_response_in_eV": 1.14, "band_gap_by_PBEsol+U+V_in_eV": 3.99, "largest_moment_of_an_atom_by_PBEsol+U+V_in_μB": 1.72, "d_share_of_the_valence-band_top_by_PBEsol+U+V_in_%": 6}, "structure": {"cell": {"a": 14.085, "b": 5.701, "c": 5.021}, "sites": [["Ni", "4c", 0, 0.1546, 0.25], ["Nb", "8d", 0.1589, 0.3173, 0.7456], ["O", "8d", 0.0787, 0.1155, 0.9109], ["O", "8d", 0.0945, 0.3929, 0.4214], ["O", "8d", 0.2442, 0.3763, 0.0751]], "relaxed_in": "r²SCAN+U (U = 2.4 eV on Ni)", "starting_structure": "a measured one from the Crystallography Open Database"}, "notes_on_the_results": {"notes": ["U: Nb 4.14 and Ni 8.50 eV. V: Nb–O 1.19 eV at 1.81 Å and 0.87 eV at 2.29 Å, with 1.01 to 1.21 eV at lengths between; Ni–O 1.14 eV at 2.04 to 2.09 Å.", "Raising the d levels of one Ni atom drives electrons out of its shell at 0.0544 per eV with the potential held, and at 0.0382 once the other electrons have responded. U is roughly the difference of those two rates' reciprocals.", "Occupations of the natural d orbitals, out of 1: Ni, 8.17 electrons, majority 1.00 × 5 and minority 0.99 × 3, 0.11 × 2; Nb, 2.78 electrons, 0.34, 0.32, 0.26, 0.24, 0.22 of each spin.", "Band gap: U and V give 3.99 eV, the same U alone gives 3.67 eV, and plain PBEsol gives 1.10 eV.", "Moments within atomic spheres, with U and V, with the same U alone and with neither, in turn: Ni 1.72, 1.75 and 1.52 μB.", "Within 0.3 eV of the k-mesh's band edges, the valence band is 92% O p and 4% Ni d, and the conduction band 67% Nb d, 19% Ni d and 11% O p. Here d is counted on the 2+ ions' orbitals. So large a U sinks the filled d levels too far: the top came out mostly O p even in oxides whose real top is a 3d shell's, such as LiCoO₂, so this can't show whether the real top is d or p.", "The valence band's top has the majority spin, by 0.14 eV, and the conduction band's bottom has the minority spin, by 0.29 eV."]}, "run_times": {"this_calculation": ["PBEsol+U+V self-consistent Hubbard parameters by DFPT with ground states and bands (36 atoms, 4 k-points, 4-point q-mesh, spin-polarised): 19 min on 60 vCPUs (Intel Xeon)."]}}